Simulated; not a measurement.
{"material": "P6₃/m Si₃N₄(10-10) on P-6m2 WN(0001)", "what": "A dielectric film's permittivity, and the inverse capacitance of its ideal interface, calculated in r²SCAN+rVV10", "check_against_measurements": "The interface capacitance from this method failed its check against measurements, so it is only an ideal, abrupt interface's and shouldn't be taken for a real device's. On six measured capacitors it did worse than guessing, being about 60 m²/F too low for two of amorphous Al₂O₃, for which sapphire stood in, and from 7 too low to 9 too high for the others. The permittivities were far better than guessing, but also missed the bars that were set beforehand: the static one through a few crystals with soft modes, and the electronic one narrowly.", "cell": {"method": "Both lattices are from r²SCAN+rVV10 in VASP, and the electrode is strained to fit the film. This is the pair's smallest fit, whose faces needn't be those that would grow. The learned potential PET-MAD, with D3's dispersion, relaxed 32 placings and chose the endings and how the two lie. r²SCAN+rVV10 in our DFT code then relaxed the stack to 0.01 eV/Å, within any symmetry that it nearly had, and with the electrode's last 3 Å held where that potential left it. The DFT runs have no spin. It wasn't searched for unstable modes, and nothing tests whether the two would react.", "film": {"bulk_lattice_lengths_A": [7.597, 7.597, 2.903], "atoms": 112, "thickness_between_outer_atoms_A": 24.5, "plane_at_the_interface_before_relaxing": "3 N and 2 Si"}, "electrode": {"bulk_lattice_lengths_A": [2.845, 2.845, 2.888], "atoms": 48, "thickness_between_outer_atoms_A": 9.9, "plane_at_the_interface_before_relaxing": "6 W", "strain_in_the_plane": "+2.8% and +2.0%"}, "shortest_distance_across": "2.03 Å, from the electrode's W to the film's N"}, "with_frozen_ions": {"method": "r²SCAN+rVV10, with electrons and then holes drawn in by a charged sheet over the film. The ions are frozen.", "program": "our DFT code", "no_value": "The gate changed the filling of the film's own levels by more than our limit, which is 2% of the added carriers, with both electrons and holes. That says nothing of a real stack's leakage, since this functional's gaps are too narrow and the levels may belong to the film's cut faces."}, "bulk_crystal": {"method": "The dielectric response of the film's bulk crystal in r²SCAN+rVV10, along the film's normal, at 0 K and in a fixed cell", "program": "our DFT code", "known_error": "Against measurements, the electronic value was 5% too high on average (41 crystals). The static one was a median of 5% off (43), but up to 60% too high where a mode is soft, and over three times too high in rutile.", "pressure_at_this_lattice_GPa": 0.1, "static_permittivity": 7.77, "electronic_permittivity": 4.01}, "structure": {"about": "As relaxed above. The first 112 atoms are the film's.", "cell_in_the_plane_A": [[2.903, 0.0], [0.0, 15.194]], "symbols": "Si N N N Si Si N N Si Si N N N Si Si N N N Si Si N N Si Si N N N Si Si N N N Si Si N N Si Si N N N Si Si N N N Si Si N N Si Si N N N Si Si N N N Si Si N N Si Si N N N Si Si N N N Si Si N N Si Si N N N Si Si N N N Si Si N N Si Si N N N Si Si N N N Si Si N N Si Si N N N Si N W N W N W N W N W N W N W N W N W N W N W N W N W N W N W N W N W N W N W N W N W N W N W N W", "positions_A": "0.72 3.21 41.72; 2.17 7.27 42.08; 2.17 2.53 42.20; 0.72 4.86 41.49; 2.17 5.86 41.28; 2.17 1.02 41.21; 0.72 1.55 40.24; 2.17 6.20 39.56; 0.72 6.28 38.65; 0.72 1.69 38.45; 2.17 2.54 38.01; 0.72 4.90 37.62; 0.72 0.13 37.71; 2.17 4.08 37.18; 0.72 7.49 35.99; 2.17 3.87 35.47; 2.17 6.67 35.50; 0.72 1.47 35.26; 2.17 2.29 34.80; 2.17 5.27 34.46; 0.72 5.31 33.51; 2.17 2.48 33.08; 0.72 2.51 32.13; 0.72 5.49 31.78; 2.17 6.32 31.33; 0.72 1.11 31.11; 0.72 3.89 31.10; 2.17 0.30 30.62; 0.72 3.68 29.38; 2.17 7.69 28.90; 2.18 2.87 28.88; 0.73 5.26 28.69; 2.18 6.10 28.24; 2.17 1.47 27.86; 0.72 1.50 26.91; 2.19 6.29 26.52; 0.73 6.31 25.57; 0.72 1.68 25.18; 2.17 2.52 24.74; 0.73 4.91 24.55; 0.70 0.08 24.51; 2.19 4.12 24.05; 0.76 7.46 22.80; 2.21 3.92 22.34; 2.22 6.66 22.26; 0.71 1.47 22.18; 2.16 2.30 21.73; 2.25 5.25 21.23; 0.81 5.26 20.25; 2.15 2.49 20.03; 0.69 2.32 19.11; 0.89 5.14 18.51; 2.36 5.96 17.93; 0.60 0.71 18.51; 0.87 3.54 17.90; 2.04 0.15 17.69; 0.72 10.81 41.72; 2.17 14.87 42.08; 2.17 10.12 42.20; 0.72 12.46 41.49; 2.17 13.45 41.28; 2.17 8.62 41.21; 0.72 9.15 40.24; 2.17 13.80 39.56; 0.72 13.87 38.65; 0.72 9.29 38.45; 2.17 10.14 38.01; 0.72 12.50 37.62; 0.72 7.72 37.71; 2.17 11.68 37.18; 0.72 15.09 35.99; 2.17 11.47 35.47; 2.17 14.27 35.50; 0.72 9.06 35.26; 2.17 9.89 34.80; 2.17 12.87 34.46; 0.72 12.91 33.51; 2.17 10.07 33.08; 0.72 10.11 32.13; 0.72 13.08 31.78; 2.17 13.92 31.33; 0.72 8.71 31.11; 0.72 11.49 31.10; 2.17 7.90 30.62; 0.72 11.28 29.38; 2.17 15.29 28.90; 2.17 10.47 28.88; 0.71 12.86 28.69; 2.16 13.70 28.24; 2.17 9.07 27.86; 0.72 9.09 26.91; 2.16 13.88 26.52; 0.71 13.91 25.57; 0.72 9.28 25.18; 2.17 10.12 24.74; 0.71 12.51 24.55; 0.74 7.67 24.51; 2.16 11.71 24.05; 0.68 15.05 22.80; 2.14 11.51 22.34; 2.13 14.26 22.26; 0.74 9.07 22.18; 2.19 9.90 21.73; 2.09 12.85 21.23; 0.63 12.85 20.25; 2.20 10.08 20.03; 0.75 9.92 19.11; 0.55 12.73 18.51; 1.98 13.55 17.93; 0.84 8.31 18.51; 0.57 11.13 17.90; 2.30 7.74 17.69; 2.90 2.60 6.00; 2.90 0.92 7.09; 2.90 2.62 8.65; 2.90 0.94 9.98; -0.02 2.60 11.39; 0.01 0.92 12.83; -0.06 2.61 14.13; 0.10 0.85 15.50; 1.45 5.13 6.00; 1.45 3.45 7.09; 1.45 5.15 8.65; 1.46 3.46 10.00; 1.50 5.14 11.38; 1.40 3.50 12.87; 1.10 4.95 14.47; 0.99 3.40 15.88; 2.90 7.67 6.00; 2.90 5.99 7.09; 2.90 7.68 8.65; 2.90 6.00 9.99; 2.89 7.69 11.37; 2.95 5.94 12.78; 2.84 7.53 14.14; 2.53 5.89 15.70; 1.45 10.20 6.00; 1.45 8.52 7.09; 1.45 10.22 8.65; 1.45 8.53 9.98; 1.46 10.20 11.39; 1.43 8.51 12.83; 1.50 10.21 14.13; 1.35 8.44 15.50; 2.90 12.73 6.00; 2.90 11.05 7.09; 2.90 12.75 8.65; 2.89 11.05 10.00; -0.05 12.73 11.38; 2.94 11.10 12.87; 0.35 12.55 14.47; 0.45 11.00 15.88; 1.45 0.07 6.00; 1.45 13.58 7.09; 1.45 0.09 8.65; 1.44 13.60 9.99; 1.45 0.09 11.37; 1.39 13.54 12.78; 1.51 -0.07 14.14; 1.81 13.49 15.70"}, "run_times": ["structure search with the learned potential PET-MAD and D3 (160 atoms): 414 s on 16 vCPUs (Intel Xeon).", "r²SCAN+rVV10 relaxation of the stack in our DFT code (160 atoms): 1,318 s on 16 vCPUs (AMD EPYC).", "r²SCAN+rVV10 gating of the stack with frozen ions in our DFT code, 2 runs (160 atoms): 788 to 817 s each on 16 vCPUs (AMD EPYC).", "r²SCAN+rVV10 dielectric response of the bulk crystal in our DFT code (14 atoms): 41 s on 16 vCPUs (AMD EPYC)."]}